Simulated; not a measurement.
{"formula": "MgFeSnO4", "space_group": "Imma", "property": "refractive index and optical absorption", "method": {"name": "r²SCAN+U by independent particles, moved to HSE06's gap, without excitons, local fields, phonons or spin–orbit coupling", "program": "dft", "known_error": "We have no test on magnets, and in our tests on 54 other crystals with direct gaps over 1.2 eV, it missed the refractive index measured below the gap by 3% on average."}, "notes": ["Those differ slightly, which adds to the error of any difference between the runs, and can by itself fail a check.", "In a magnet one shift for all transitions is crude, and those within an ion's own shell, which colour many such crystals, are missing.", "The onsets share the error of HSE06's gap. In our tests on 44 magnetic insulators of 3d metals, HSE06 missed the measured gap, mostly an edge of absorption, by 0.7 eV on average, and was usually too wide.", "The remaining notes are on the crystal's structure and ground state.", "In our tests on oxides, the gap in r²SCAN with a U missed measured ones by 0.5 eV on average, and was about as often too wide as too narrow.", "r²SCAN+U can choose the wrong magnetic order, or give one to a crystal that really has none."], "caution": "Some of these results are doubtful; see the notes after them.", "values": {"refractive_index_at_long_wavelengths": 1.91, "electronic_permittivity": 3.63, "refractive_index_at_589_nm": 1.96, "refractive_index_at_589_nm_by_polarisation": {"along a": 1.94, "along b": 1.97, "along c": 1.97}, "birefringence_at_long_wavelengths": 0.023, "birefringence_at_589_nm": 0.028, "abbe_number": null, "onset_of_direct_absorption_at_1_per_μm_eV": 3.02, "onset_above_band_gap_eV": 1.52, "onset_of_direct_absorption_at_10_per_μm_eV": 4.64, "direct_absorption_at_589_nm_per_μm": 0.47, "efficiency_of_an_ideal_solar_cell_0.5_μm_thick_by_direct_absorption_percent": 9.4}, "structure": {"cell": {"a": 6.016, "b": 6.254, "c": 8.827}, "sites": [["Mg", "4e", 0, 0.25, 0.6385], ["Fe", "4c", 0.25, 0.25, 0.25], ["Sn", "4a", 0, 0, 0], ["O", "8h", 0, 0.011, 0.2311], ["O", "8i", 0.2334, 0.25, 0.9997]], "relaxed_in": "r²SCAN+U (U = 2.5 eV on Fe)", "starting_structure": "a calculated one from the Alexandria database"}, "ground_state": {"method": "r²SCAN+U", "program": "dft", "energy_above_hull_meV_per_atom": 20, "magnetic_order": "antiferromagnetic"}, "notes_on_the_results": {"notes": ["Every transition is moved up by 0.43 eV, which makes the least direct gap 1.51 eV, as in HSE06. That is also its band gap.", "The transition across r²SCAN+U's least direct gap is forbidden or nearly so: its Kane energy 2|p|²/m is under 0.01 eV. The first transition at that point whose mean Kane energy is 1 eV or more lies 2.53 eV higher.", "Direct absorption that is under 1 per μm, but can still matter in a thick piece, begins at the least direct gap of 1.51 eV.", "Some polarisation reaches 1 per μm at 2.85 eV, and at 3.26 eV all of them do, a spread of 0.41 eV. By axis, it is first reached at 3.08 eV along a, 3.26 eV along b and 2.85 eV along c.", "Up to 9 eV, the mean ε₂, smoothed, has a peak of 2.5 at 6.9 eV.", "Light of 589 nm lies above the direct gap, so the index there is the real part of a complex one, which we haven't tested and which can change fast with the wavelength. The mean index rises by 0.0151 from 656 to 486 nm, for an Abbe number of 63.4, which doesn't count, since the crystal absorbs at or near those wavelengths.", "Sunlight (AM1.5G) offers 28.7 mA/cm² above the band gap of 1.51 eV, of which a film 500 nm thick on a mirror, with no reflection at its front, absorbs 8.7. With only the radiative loss of a perfect absorber with that gap, a film's efficiency would be 9.4%.", "The remaining notes are on the crystal's structure and ground state.", "The lowest calculated mixture of competing phases rests on the fitted energy of Fe, with which that metal's compounds are usually off by 0.1 eV for each of its atoms, and seldom by over 0.3. Alloys and other metal-rich compounds of Fe are left out in r²SCAN+U, and one of them might lower the mixture."]}, "run_times": {"this_property": ["HSE06 single point with band energies (28 atoms, 24 k-points, bands at 4 k-points, spin-polarised): 72 s on 16 vCPUs (AMD EPYC).", "PBEsol+U single point, 2 runs (28 atoms, 8 k-points, spin-polarised): 12 to 13 s each on 4 vCPUs (AMD EPYC).", "PBEsol+U search for the lowest filling of the orbitals (28 atoms, 8 k-points, spin-polarised, light settings): 48 s on 4 vCPUs (AMD EPYC).", "HSE06 single point with band energies (28 atoms, 24 k-points, bands at 4 k-points, spin-polarised): 6.8 min on 16 vCPUs (AMD EPYC).", "r²SCAN+U single point with independent-particle optics, 2 runs (28 atoms, 108 k-points, spin-polarised): 69 s (1 k-point for the optics, 55 empty bands) and 23 min (96 empty bands) on 16 vCPUs (AMD EPYC).", "Together these used 8.7 vCPU-hours."]}}